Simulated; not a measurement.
{"material": "amorphous SiO₂/largely crystalline HfO₂ with an oxide layer of 50% La and 50% Ra", "family": "dipole layers between amorphous silica and largely crystalline hafnia", "design": {"dopant": "La", "codopant": "Ra", "share": 50}, "added_cations_1e14_per_cm2": {"La": 3.63, "Ra": 3.63}, "method": "Learned potentials made this structure. NEP89 quenched the two films, and PET-MAD relaxed them, and then, with every mass set to 25 u, melted the middle of the stack at 5000 K, held it at 3200 K for 4.5 ps, cooled it to 1400 K in 9 ps and then to 100 K, and relaxed it. r²SCAN at 500 eV (PAW, Γ point, dipole correction) then relaxed it for up to 12 steps, towards 0.12 eV/Å. Atoms tagged 0 stayed where the potentials put them, and those tagged 2 moved as one body. The undoped stacks' and crystalline oxides' values were calculated beforehand in the DFT code, with the same PAW files. A threshold shift is the vacuum step of a blank, which is the same stack with a layer of HfO₂, less this stack's.", "check_against_measurements": "This method missed its check: for six elements, differences between mean shifts were 0.32 V off, where 0.25 was allowed and predicting no change gives 0.44. That supports a large change's direction, and not its size. The other quantities are unchecked. No measured shift was compared for Ra.", "limits": "There is no silicon channel, gate metal or fixed charge, and the layer was put at the interface by hand. The potentials have no explicit long-range electrostatics. PET-MAD's energies favour large dipoles more than r²SCAN's do, so it probably exaggerates differences between layers. The slab's free faces can set its gap. The melt's height is fixed by an assumed volume for each oxide, which the added thickness mostly repeats.", "note": "This is one small glass. Its step scatters from glass to glass by 0.6 to 1.2 V, depending on the layer, so only the mean of many is a prediction. A state's shares are as the DFT code divides it among the atoms, and another division would give other shares.", "zero_of_the_shifts": "The blank only adds HfO₂ to HfO₂, which should shift nothing, yet its vacuum step lies 0.26 ± 0.05 V from that of the stack with no layer, for an unknown cause. So the zero of these shifts is unsure by about that much, and those from the blank were mostly more negative than the measured ones.", "threshold_shift_of_all_cells_V": {"mean": -1.103, "standard_error": 0.084, "cells": 127, "mean_from_the_stack_with_no_layer": -0.842}, "r2SCAN": {"vacuum_step_hafnia_less_silica_eV": 1.166, "slab_gap_eV": 2.49, "highest_filled_state_shares": {"O": 0.95, "Si": 0.0, "Hf": 0.05, "La": 0.0, "Ra": 0.0}, "lowest_empty_state_shares": {"O": 0.59, "Si": 0.11, "Hf": 0.02, "La": 0.19, "Ra": 0.1}, "threshold_shift_V": -2.05, "largest_force_left_eV_per_angstrom": 0.117, "dopants": {"La": {"effective_coordination_number": 4.43, "oxygen_bond_angstrom": 2.339, "share_of_its_oxygens_on_Si": 0.5, "share_of_its_oxygens_on_Hf": 0.5}, "Ra": {"effective_coordination_number": 6.18, "oxygen_bond_angstrom": 2.755, "share_of_its_oxygens_on_Si": 0.06, "share_of_its_oxygens_on_Hf": 0.94}}, "Si_O_Si_bridges": 44, "oxygens_on_one_Si": 8, "O_O_bonds": 0}, "structure_from_the_learned_potentials": {"cell_angstrom": [10.5, 10.5, 30.0], "elements": "O Si O O O O Si O O O Si O O Si O O Si Si Si O O Si O O O Si Si O Si O O O Si O O Si Si O O Si O Si O Si O O O O Si Si O O Si O O Si O O Si O O O O O O O Si O O O Si O O O Hf O O O O O Hf O O Hf O O Hf O O O Hf O O O Hf O O O Hf O Hf O O O O O O O O O O O Hf O O Hf Hf Hf O O Hf O O Hf Hf Hf Hf Hf Hf Hf O O O Hf Hf Hf O O O O O O Hf O La Ra Ra La O O O La O O O Ra O O La O Ra O", "tags": "010010001011001101110100101100110100100110001000000100100001011101101111112212221112112212212112212111222112122222112122222121222111111121111212111111111111111111", "positions_angstrom": [[7.891, 5.193, 6.486], [9.274, 1.857, 10.596], [6.822, 0.282, 8.215], [1.609, 0.13, 8.166], [1.878, 1.452, 10.447], [0.536, 1.276, 6.044], [8.693, 3.921, 7.15], [8.406, 7.182, 8.187], [1.218, 9.079, 11.576], [0.491, 7.145, 8.079], [8.883, 4.833, 10.222], [7.77, 1.72, 10.046], [2.058, 3.404, 5.536], [9.74, 7.282, 9.125], [9.975, 6.05, 10.199], [7.069, 8.539, 9.816], [4.563, 2.6, 8.424], [2.503, 8.108, 11.498], [3.0, 5.196, 11.709], [7.48, 2.641, 13.823], [5.439, 8.671, 7.919], [10.112, 9.38, 11.431], [3.94, 5.146, 5.397], [1.858, 6.798, 5.806], [3.197, 5.354, 10.108], [4.308, 0.776, 6.095], [8.413, 3.169, 15.025], [2.168, 6.611, 12.147], [6.03, 9.64, 9.069], [7.02, 7.79, 6.013], [3.693, 8.896, 12.351], [3.832, 1.715, 12.407], [7.302, 1.797, 8.481], [9.757, 8.674, 9.995], [4.41, 7.724, 5.651], [0.564, 7.515, 6.483], [6.6, 7.082, 10.435], [9.622, 7.086, 5.855], [4.414, 2.258, 5.347], [3.007, 2.36, 11.178], [9.376, 8.726, 12.722], [1.221, 1.483, 8.968], [6.127, 2.892, 8.522], [3.434, 6.524, 6.133], [10.246, 10.276, 16.688], [3.928, 3.719, 7.47], [5.436, 10.142, 5.738], [4.317, 1.161, 7.687], [8.194, 6.815, 6.606], [3.628, 3.622, 5.881], [8.135, 2.38, 7.197], [2.254, 3.727, 11.749], [0.884, 2.815, 6.465], [3.536, 6.479, 7.743], [10.141, 1.592, 9.27], [1.424, 10.497, 6.544], [8.848, 4.271, 8.71], [2.868, 0.084, 5.808], [5.616, 8.594, 6.302], [9.312, 3.472, 11.102], [0.703, 9.109, 6.225], [5.954, 7.683, 11.827], [4.308, 5.068, 12.621], [5.138, 9.996, 10.392], [10.112, 3.799, 6.376], [4.037, 2.664, 9.949], [3.826, 6.585, 9.291], [1.507, 2.741, 7.981], [5.421, 6.495, 9.525], [7.577, 5.758, 10.728], [5.251, 9.17, 11.83], [3.143, 7.901, 10.017], [5.625, 8.993, 19.348], [1.677, 0.061, 14.164], [10.128, 0.66, 23.124], [8.381, 10.044, 22.837], [2.953, 8.388, 20.176], [6.629, 9.722, 24.649], [8.379, 7.32, 22.645], [8.376, 2.071, 22.637], [6.323, 3.372, 18.115], [4.615, 4.078, 17.296], [9.629, 0.526, 11.56], [4.878, 8.575, 24.226], [9.93, 0.736, 21.03], [6.686, 0.908, 21.02], [1.377, 8.576, 24.23], [1.377, 4.798, 22.839], [4.731, 1.284, 18.332], [4.877, 10.045, 22.834], [8.377, 3.322, 24.223], [2.527, 3.139, 18.744], [8.378, 4.796, 22.837], [6.496, 6.295, 20.944], [8.23, 5.776, 20.147], [3.129, 2.029, 24.593], [3.132, 7.281, 24.602], [9.056, 4.651, 14.889], [6.628, 5.909, 23.128], [1.645, 2.864, 16.061], [6.011, 10.197, 17.822], [8.708, 6.888, 18.458], [4.875, 4.797, 22.838], [6.624, 7.281, 24.597], [6.627, 2.03, 24.591], [1.844, 5.886, 18.833], [7.217, 1.589, 18.678], [4.874, 7.322, 22.642], [3.325, 0.766, 21.017], [4.875, 2.071, 22.637], [10.124, 2.028, 24.596], [1.377, 10.046, 22.837], [3.127, 0.66, 23.122], [1.374, 7.324, 22.647], [7.153, 5.022, 18.474], [8.475, 1.873, 20.463], [8.379, 8.574, 24.228], [1.395, 7.092, 20.44], [3.126, 9.722, 24.65], [1.374, 2.073, 22.64], [4.876, 3.322, 24.223], [10.129, 9.721, 24.653], [10.125, 7.279, 24.605], [3.366, 2.388, 17.022], [10.127, 5.912, 23.131], [8.639, 1.048, 17.228], [1.376, 3.324, 24.226], [6.629, 0.659, 23.122], [3.126, 5.912, 23.13], [0.94, 1.027, 15.621], [4.416, 2.088, 15.27], [0.523, 8.362, 18.976], [8.083, 9.694, 18.026], [3.564, 4.805, 19.284], [4.931, 1.659, 20.524], [9.615, 8.349, 17.505], [6.627, 4.47, 24.651], [5.157, 3.549, 19.902], [5.917, 10.047, 13.013], [10.132, 6.132, 20.896], [7.021, 0.435, 16.034], [10.127, 4.469, 24.653], [4.8, 7.57, 20.479], [3.126, 4.47, 24.653], [7.985, 10.251, 14.107], [2.702, 8.068, 17.364], [6.463, 6.726, 16.717], [9.852, 6.867, 14.286], [9.78, 1.949, 18.575], [3.203, 5.916, 20.984], [4.572, 6.48, 18.741], [3.926, 10.467, 14.494], [8.43, 8.145, 15.444], [5.024, 9.118, 16.465], [8.568, 3.817, 20.219], [1.36, 0.499, 19.562], [2.566, 0.479, 16.728], [7.659, 3.102, 16.506], [5.246, 3.22, 13.488], [9.467, 1.866, 15.31], [0.024, 4.399, 17.713], [0.336, 7.244, 16.232]]}, "structure_after_r2SCAN": {"cell_angstrom": [10.5, 10.5, 30.0], "elements": "O Si O O O O Si O O O Si O O Si O O Si Si Si O O Si O O O Si Si O Si O O O Si O O Si Si O O Si O Si O Si O O O O Si Si O O Si O O Si O O Si O O O O O O O Si O O O Si O O O Hf O O O O O Hf O O Hf O O Hf O O O Hf O O O Hf O O O Hf O Hf O O O O O O O O O O O Hf O O Hf Hf Hf O O Hf O O Hf Hf Hf Hf Hf Hf Hf O O O Hf Hf Hf O O O O O O Hf O La Ra Ra La O O O La O O O Ra O O La O Ra O", "tags": "010010001011001101110100101100110100100110001000000100100001011101101111112212221112112212212112212111222112122222112122222121222111111121111212111111111111111111", "positions_angstrom": [[7.891, 5.193, 6.486], [9.289, 1.894, 10.564], [6.822, 0.282, 8.215], [1.609, 0.13, 8.166], [1.857, 1.484, 10.445], [0.536, 1.276, 6.044], [8.693, 3.921, 7.15], [8.406, 7.182, 8.187], [1.187, 9.149, 11.461], [0.491, 7.145, 8.079], [8.876, 4.847, 10.222], [7.781, 1.747, 10.028], [2.058, 3.404, 5.536], [9.74, 7.282, 9.125], [9.967, 6.063, 10.195], [7.064, 8.534, 9.802], [4.563, 2.6, 8.424], [2.429, 8.137, 11.422], [2.888, 5.264, 11.688], [7.397, 3.0, 13.404], [5.439, 8.671, 7.919], [10.084, 9.433, 11.337], [3.94, 5.146, 5.397], [1.858, 6.798, 5.806], [3.146, 5.368, 10.087], [4.308, 0.776, 6.095], [8.249, 3.432, 14.7], [2.0, 6.66, 12.042], [6.03, 9.64, 9.069], [7.02, 7.79, 6.013], [3.618, 8.862, 12.304], [3.855, 1.807, 12.354], [7.302, 1.797, 8.481], [9.75, 8.719, 9.893], [4.41, 7.724, 5.651], [0.564, 7.515, 6.483], [6.573, 7.085, 10.427], [9.622, 7.086, 5.855], [4.414, 2.258, 5.347], [2.981, 2.414, 11.167], [9.295, 8.757, 12.548], [1.221, 1.483, 8.968], [6.127, 2.892, 8.522], [3.434, 6.524, 6.133], [9.911, 10.501, 16.238], [3.928, 3.719, 7.47], [5.436, 10.142, 5.738], [4.317, 1.161, 7.687], [8.194, 6.815, 6.606], [3.628, 3.622, 5.881], [8.135, 2.38, 7.197], [2.204, 3.771, 11.728], [0.884, 2.815, 6.465], [3.536, 6.479, 7.743], [10.133, 1.612, 9.218], [1.424, 10.497, 6.544], [8.848, 4.271, 8.71], [2.868, 0.084, 5.808], [5.616, 8.594, 6.302], [9.34, 3.494, 11.068], [0.703, 9.109, 6.225], [5.904, 7.681, 11.798], [4.163, 5.277, 12.632], [5.103, 9.974, 10.359], [10.112, 3.799, 6.376], [3.986, 2.704, 9.91], [3.806, 6.586, 9.293], [1.507, 2.741, 7.981], [5.403, 6.481, 9.509], [7.564, 5.771, 10.696], [5.176, 9.161, 11.817], [3.113, 7.916, 9.96], [5.366, 9.338, 19.091], [1.526, 0.398, 13.85], [9.831, 1.031, 22.806], [8.083, 10.415, 22.519], [2.672, 8.704, 19.88], [6.331, 10.093, 24.331], [8.082, 7.691, 22.327], [8.079, 2.442, 22.32], [6.001, 3.654, 17.746], [4.314, 4.4, 16.911], [9.642, 0.57, 11.493], [4.58, 8.946, 23.908], [9.614, 1.062, 20.727], [6.389, 1.288, 20.685], [1.08, 8.947, 23.912], [1.08, 5.169, 22.522], [4.47, 1.622, 18.072], [4.58, 10.416, 22.517], [8.08, 3.693, 23.906], [2.23, 3.495, 18.454], [8.081, 5.166, 22.52], [6.205, 6.622, 20.623], [7.934, 6.075, 19.834], [2.832, 2.4, 24.275], [2.835, 7.652, 24.284], [8.96, 4.876, 14.638], [6.33, 6.28, 22.811], [1.416, 3.142, 15.713], [5.78, 10.538, 17.604], [8.388, 7.184, 18.158], [4.578, 5.168, 22.52], [6.327, 7.652, 24.279], [6.33, 2.401, 24.274], [1.57, 6.228, 18.527], [6.959, 1.91, 18.308], [4.577, 7.693, 22.324], [3.046, 1.136, 20.72], [4.578, 2.442, 22.32], [9.827, 2.399, 24.278], [1.08, 10.417, 22.519], [2.83, 1.031, 22.805], [1.077, 7.695, 22.329], [6.883, 5.258, 18.153], [8.204, 2.204, 20.14], [8.082, 8.945, 23.91], [1.089, 7.415, 20.122], [2.829, 10.093, 24.332], [1.077, 2.444, 22.322], [4.579, 3.693, 23.906], [9.832, 10.092, 24.335], [9.828, 7.65, 24.288], [3.046, 2.691, 16.798], [9.83, 6.283, 22.814], [8.405, 1.352, 16.908], [1.079, 3.695, 23.908], [6.332, 1.03, 22.804], [2.829, 6.283, 22.812], [0.728, 1.291, 15.314], [4.258, 2.249, 15.162], [0.198, 8.679, 18.717], [7.834, 10.012, 17.745], [3.278, 5.178, 18.973], [4.628, 2.047, 20.244], [9.332, 8.621, 17.238], [6.33, 4.841, 24.333], [4.876, 3.912, 19.546], [5.811, 10.059, 12.966], [9.832, 6.475, 20.574], [6.798, 0.688, 15.7], [9.83, 4.84, 24.336], [4.523, 7.904, 20.178], [2.828, 4.841, 24.335], [7.92, 10.318, 13.997], [2.451, 8.418, 17.139], [6.127, 7.036, 16.454], [9.755, 6.986, 14.146], [9.529, 2.211, 18.248], [2.93, 6.23, 20.678], [4.312, 6.829, 18.429], [3.774, 10.67, 14.375], [8.226, 8.326, 15.214], [4.771, 9.47, 16.242], [8.396, 4.141, 19.898], [1.089, 0.732, 19.306], [2.254, 0.76, 16.505], [7.326, 3.384, 16.074], [5.164, 3.419, 13.528], [9.259, 2.146, 15.011], [-0.265, 4.674, 17.513], [0.152, 7.491, 16.051]]}, "run_times": ["melt and quench of 2 cells with the learned potential PET-MAD, 64 runs (162 atoms): 2,928 to 5,736 s each on 4 vCPUs (AMD EPYC, Intel Xeon).", "r²SCAN relaxation, 128 runs (162 atoms): 255 to 2,929 s each on 16 vCPUs (AMD EPYC, Intel Xeon).", "HSE06 single point, 4 runs (162 atoms): 498 to 577 s each on 16 vCPUs (AMD EPYC)."]}